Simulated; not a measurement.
{"formula": "V2Fe3Zn", "space_group": "P4/mmm", "property": "orbital make-up of the electronic states", "method": {"name": "r²SCAN, with Löwdin's projections of the states", "program": "our DFT code", "known_error": "In our tests on 61 crystals, our DFT code and VASP agreed within 0.05 eV on a centre and 1 point on a share nine times in ten, but another choice of orbitals often changes a share by 10 to 60% of itself, and typically moves a centre by 0.1 eV, or by 0.3 for an early metal's d and 0.7 for a metal's p."}, "notes": ["Our DFT code projects the states on free atoms' orbitals, made orthogonal by Löwdin's method, and our own script averages over energy, so counts and shares are approximate.", "A shell's centre is the mean energy of the middle 80% of its filled states, over all its element's atoms, and its marks are the means around their 10% and 90% points. Its count includes its share of the bonds, so a formally empty shell has one too.", "In our tests against measurement (in arXiv:1505.05245 and arXiv:2007.11150), r²SCAN put the d states of Zn and Cd 1.6 to 3.2 eV too high.", "Energies are from the Fermi level, and states are counted down to −12 eV, or −17 for V 3d and Zn 3d. A shell may have gaps between its marks, so its centre is a mean and needn't be a level. Weight in a distant band can pull a mark far out, and the centre too.", "Densities of states are of both spins, and are converged to about 5%, except beside narrow peaks and in dips. Those at the Fermi level are averaged over about 0.1 eV, so beside a steep edge they take in its tail.", "The rest of the states lies in shells that aren't named, such as most elements' outer s, or in no orbital, as between the atoms. Most metals' empty p shells aren't projected on, so their neighbours' counts and shares take in part of that weight.", "The remaining notes are on the crystal's structure and ground state.", "r²SCAN puts the magnetic metals Cr, Fe and Co too low in energy beside many of their compounds, so one that has been made can seem unstable, most of all where that element is among its competing phases.", "r²SCAN can give a metal moments that are too large, or that the real one lacks, and can choose the wrong order."], "values": {"filled_shells": {"V 3d": {"electrons_per_atom": 3.9, "centre_eV": -2.5, "lower_mark_eV": -4.3, "upper_mark_eV": -1.0}, "Fe 3d": {"electrons_per_atom": 6.8, "centre_eV": -2.77, "lower_mark_eV": -4.3, "upper_mark_eV": -0.8}, "Zn 3d": {"electrons_per_atom": 9.9, "centre_eV": -7.58, "lower_mark_eV": -7.8, "upper_mark_eV": -7.1}}, "states_at_the_fermi_level_per_eV_per_atom": 0.65, "mean_states_per_eV_per_atom_in_ranges_from_the_fermi_level": {"−1.5 to 0 eV": 0.72, "−0.3 to 0 eV": 0.56, "0 to 0.3 eV": 0.91, "0 to 1.5 eV": 1.2}, "shares_at_the_fermi_level_percent": {"Fe 3d": 61, "V 3d": 25, "the rest": 13}, "states_at_the_fermi_level_per_eV_per_atom_of_its_element": {"V 3d": 0.49, "Fe 3d": 0.8, "Zn 3d": 0.019}}, "structure": {"cell": {"a": 2.98, "c": 8.419}, "sites": [["V", "2g", 0, 0, 0.1729], ["Fe", "1c", 0.5, 0.5, 0], ["Fe", "2h", 0.5, 0.5, 0.3274], ["Zn", "1b", 0, 0, 0.5]], "relaxed_in": "r²SCAN", "starting_structure": "a calculated one from the Alexandria database"}, "ground_state": {"method": "r²SCAN", "program": "our DFT code", "energy_above_hull_meV_per_atom": 113, "magnetic_order": "antiferromagnetic"}, "notes_on_the_results": {"notes": ["Within 1.5 eV of the Fermi level the density of states, per eV and atom and averaged over about 0.1 eV, is highest (1.94) at the upper end of that range. Within 1.5 eV of the Fermi level it is lowest (0.49) at −0.85 eV."]}, "run_times": {"this_property": ["Our DFT code, r²SCAN single point with density of states (12 atoms, 432 k-points, 1,936-point k-mesh for the density of states, spin-polarised): 65 s on 16 vCPUs (AMD EPYC)."]}}